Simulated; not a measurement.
{"formula": "NiSi3P4", "space_group": "I-42m", "property": "Seebeck coefficient against doping and temperature", "of": {"carriers": "electrons"}, "method": {"name": "Boltzmann equation at a constant relaxation time, on HSE06's bands with spin–orbit coupling, as our own script fitted them to its levels and r²SCAN's", "program": "The DFT code and BoltzTraP2 26.3.1", "known_error": "In our tests on 16 doped crystals with gaps under 1 eV in r²SCAN, it missed 66 measured coefficients by 20 μV/K in the median, and nine in ten by under 70."}, "notes": ["BoltzTraP2 interpolated the bands from 431 k-points that symmetry leaves distinct, and misses further points near the edges by about 1 meV.", "Each mass is that of one parabolic band with as many electrons and the same conductivity or Seebeck coefficient. Those are of the electrons alone, and count the undoped crystal's own among them.", "The values without an axis are for grains of all orientations side by side.", "While one sign of carrier conducts, the coefficient depends on how the relaxation time changes with energy, and not on its length. The second set of values has scattering in proportion to the density of states, which in doped crystals missed measurements by more, nearly always falling short, and sometimes had the wrong sign.", "Doping only moves the Fermi level in the static crystal's bands, which is crude at 10²¹ per cm³. Phonon drag and polarons are left out, and whether the crystal can be so doped or so heated isn't calculated."], "caution": "Some of these results are doubtful; see the notes after them.", "values": {"net_doping_per_cm3": [1e+18, 1e+19, 1e+20, 1e+21], "seebeck_coefficient_microvolt_per_K": {"300 K": [-558, -361, -173, -46], "600 K": [-644, -447, -253, -92], "900 K": [-316, -491, -305, -132]}, "seebeck_coefficient_with_scattering_by_density_of_states_microvolt_per_K": {"300 K": [-515, -319, -136, -27], "600 K": [-599, -403, -211, -59], "900 K": [-271, -442, -258, -89]}, "seebeck_coefficient_by_axis_microvolt_per_K": {"a": {"300 K": [-556, -358, -171, -46], "600 K": [-642, -445, -251, -91], "900 K": [-329, -490, -304, -132]}, "c": {"300 K": [-569, -371, -180, -48], "600 K": [-650, -453, -258, -94], "900 K": [-280, -493, -309, -134]}}, "conductivity_over_relaxation_time_1e18_per_ohm_m_s": {"300 K": [0.061, 0.6, 5.9, 51], "600 K": [0.056, 0.56, 5.5, 50], "900 K": [0.1, 0.54, 5.3, 49]}, "conductivity_over_relaxation_time_by_axis_1e18_per_ohm_m_s": {"a": {"300 K": [0.07, 0.7, 6.8, 57], "600 K": [0.064, 0.64, 6.3, 56], "900 K": [0.11, 0.61, 5.9, 55]}, "c": {"300 K": [0.041, 0.41, 4.2, 38], "600 K": [0.041, 0.41, 4.1, 38], "900 K": [0.078, 0.4, 3.9, 37]}}, "undoped_seebeck_coefficient_microvolt_per_K": {"600 K": 51, "900 K": 16}, "undoped_seebeck_coefficient_with_scattering_by_density_of_states_microvolt_per_K": {"600 K": 200, "900 K": 32}, "undoped_seebeck_coefficient_by_axis_microvolt_per_K": {"a": {"600 K": 11, "900 K": -1}, "c": {"600 K": 157, "900 K": 64}}, "undoped_conductivity_over_relaxation_time_1e18_per_ohm_m_s": {"600 K": 0.0025, "900 K": 0.087}, "undoped_conductivity_over_relaxation_time_by_axis_1e18_per_ohm_m_s": {"a": {"600 K": 0.0027, "900 K": 0.096}, "c": {"600 K": 0.0021, "900 K": 0.07}}, "undoped_carriers_of_each_sign_per_cm3": {"600 K": 2.1e+16, "900 K": 8.1e+17}, "fermi_level_above_the_conduction_band_bottom_eV": {"300 K": [-0.11, -0.05, 0.03, 0.2], "600 K": [-0.27, -0.15, -0.02, 0.19], "900 K": [-0.42, -0.27, -0.08, 0.17]}, "conductivity_mass_in_electron_masses": {"300 K": [0.46, 0.47, 0.48, 0.56], "600 K": [0.5, 0.5, 0.51, 0.57], "900 K": [0.53, 0.53, 0.54, 0.58]}, "seebeck_mass_in_electron_masses": {"300 K": [1.7, 1.7, 1.6, 1.6], "600 K": [1.6, 1.6, 1.6, 1.6], "900 K": [1.6, 1.6, 1.6, 1.7]}, "highest_power_factor_over_relaxation_time_1e10_W_per_m_K2_s": {"300 K": 18, "600 K": 46, "900 K": 85}, "doping_at_that_power_factor_per_cm3": {"300 K": 2e+20, "600 K": 4e+20, "900 K": 1e+21}, "seebeck_coefficient_at_that_power_factor_microvolt_per_K": {"300 K": -143, "600 K": -145, "900 K": -132}, "gap_of_these_bands_eV": 0.9}, "structure": {"cell": {"a": 5.17, "c": 10.368}, "sites": [["Ni", "2a", 0, 0, 0], ["Si", "2b", 0, 0, 0.5], ["Si", "4d", 0, 0.5, 0.25], ["P", "8i", 0.2412, 0.2412, 0.1186]], "relaxed_in": "r²SCAN", "starting_structure": "a measured one from the Crystallography Open Database"}, "ground_state": {"method": "r²SCAN", "program": "dft", "energy_above_hull_meV_per_atom": 0, "magnetic_order": "none"}, "notes_on_the_results": {"notes": ["The bands are r²SCAN's, corrected by a fit to HSE06's own levels at 48 k-points. Near the edges the fit misses a point that is left out of it by about 5 meV, on average.", "The bands have a gap of 0.90 eV, against a gap of 0.43 eV in r²SCAN with spin–orbit coupling.", "Within 0.3 eV of their bottom, the conduction bands have minima at the zone-boundary point k = (0, 0, 1) (one valley), at the zone-boundary point k = (0, 0, 1) (one valley, 0.04 eV higher) and at the zone-boundary point k = (0, 0, 1) (one valley, 0.06 eV higher). Here k is in the reciprocal axes of the conventional cell. Valleys with a barrier of under 15 meV between them count as one.", "The undoped crystal's own electrons and holes change the coefficient by 10 μV/K or more up to 10¹⁹ per cm³ at 900 K, and the second set's often at heavier doping and lower temperature too. Those values hang on the gap, and on giving electrons and holes the same relaxation time.", "The undoped values hang on the gap, and the coefficient above all on the assumption that electrons and holes have the same relaxation time. At 600 K they hold only for a perfect crystal, since a real one's defects can outnumber so few carriers. At 300 K the gap is too wide for the sums to give them.", "The highest power factor is sought among the dopings of 10¹⁷ to 10²¹ per cm³ that give the coefficient the carriers' own sign, and leave the Fermi level within 0.5 eV of the gap. At 900 K it is still rising at one of those limits.", "The remaining notes are on the crystal's structure and ground state.", "In r²SCAN, a gap as narrow as this crystal's is often half the real one, or less."]}, "run_times": {"this_property": ["r²SCAN+SOC single point with band energies, 6 runs (8 atoms, 128 k-points): from 9 s (bands at 30 k-points) to 23 s (bands at 124 k-points) on 16 vCPUs (AMD EPYC), summing to 1.7 min.", "r²SCAN+SOC single point with band energies, 2 runs (8 atoms, 128 k-points): 19 s (bands at 11 k-points) and 23 s (bands at 12 k-points) on 4 vCPUs (AMD EPYC).", "Gaussian-process model of a hybrid's correction to the bands, 3 runs: 2 s each on 4 vCPUs, summing to 6 s.", "HSE06+SOC single point with band energies, 2 runs (8 atoms, 75 k-points, light settings): 1.8 min (bands at 16 k-points) and 2.2 min (bands at 20 k-points) on 16 vCPUs (AMD EPYC).", "BoltzTraP2, band interpolation and Boltzmann transport (8 atoms, 16 bands, 431 irreducible k-points): 18 s on 4 vCPUs (AMD EPYC).", "BoltzTraP2, band interpolation and search for valleys (8 atoms, 16 bands, 431 irreducible k-points): 23 s on 4 vCPUs (AMD EPYC).", "Together these used 96 vCPU-minutes."]}}